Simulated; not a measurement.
{"formula": "Mg2OS", "space_group": "Pmmn", "property": "large polarons", "method": {"name": "r²SCAN, by Fröhlich's model and Feynman's solution of it, from the band masses, the Born charges and the vibrations at Γ", "program": "dft", "known_error": "In our tests on six simple semiconductors and halides, the electrons' coupling lay within 20% of the value that follows from measurements in five (listed by Devreese, arXiv:cond-mat/0004497) and was half of it in CuCl (whose measured phonon we took from memory), and holes, edges of d or f bands and compounds of Pb, Bi or Po weren't tested."}, "notes": ["Masses are in electron masses, at the polar phonons' energy from each band edge, and α is the Fröhlich coupling. The model leaves out short-range forces, which can trap a carrier whatever its α.", "Here k is in the reciprocal vectors of the cell that is given.", "The remaining notes are on the crystal's structure and ground state.", "The gap in r²SCAN is typically 20 to 30% too narrow, by our tests."], "structure": {"origin_choice": 2, "cell": {"a": 3.526, "b": 3.994, "c": 7.872}, "sites": [["Mg", "2a", 0.25, 0.25, 0.1596], ["Mg", "2b", 0.25, 0.75, 0.4419], ["O", "2a", 0.25, 0.25, 0.4185], ["S", "2a", 0.25, 0.25, 0.8363]], "relaxed_in": "r²SCAN", "starting_structure": "a calculated one from the Alexandria database"}, "values": {"electron_frohlich_coupling": 1.97, "electron_polaron_binding_meV": 117, "electron_polaron_mass_m_e": 0.74, "hole_frohlich_coupling": 3.63, "hole_polaron_binding_meV": 224, "hole_polaron_mass_m_e": null, "mean_longitudinal_polar_phonon_meV": 58}, "ground_state": {"method": "r²SCAN", "program": "dft", "energy_above_hull_meV_per_atom": 68, "magnetic_order": "none"}, "notes_on_the_results": {"notes": ["ε∞ is 4.14 and ε₀ is 14.2, and 1/ε∞ − 1/ε₀, as a mean over directions, is 0.170. The longitudinal polar modes that screen most lie between 35 and 81 meV.", "Electrons, at Γ: the conductivity mass is 0.47, and α uses ⟨√m⟩² = 0.55. Summed over the polar modes, α is 1.97, and with a mean phonon of 58 meV the length √(ħ/2mω) is 10.9 Å. The polaron is bound by 117 meV, and its mass is 0.74. With the band's anisotropy, the coupling adds to the polaron's mass, to first order, as α = 2.37 would in a round band. By direction and band, the masses run from about 0.23 to 1.2 or more, so one mass stands for them only roughly.", "Holes, at the zone-boundary point k = (0, 0, 0.5): the conductivity mass is 0.82, and α uses ⟨√m⟩² = 1.9. Summed over the polar modes, α is 3.63, and with a mean phonon of 59 meV the length √(ħ/2mω) is 5.8 Å. The polaron is bound by 224 meV, and its mass is 4.0. With the band's anisotropy, the coupling adds to the polaron's mass, to first order, as α = 6.56 would in a round band. By direction and band, the masses run from about 0.31 to 27 or more, so one mass stands for them only roughly. The polaron's mass counts as no value, since at so strong a coupling it rises steeply with any error in α, and the carrier may trap itself. The conductivity mass and the polaron's mass are unsure, since they depend on how the band is interpolated and averaged between the calculated directions.", "Each band within 0.12 eV of an edge is calculated out to 0.4 Å⁻¹ from it, and interpolated smoothly between the calculated directions. The conductivity mass is from the carriers' mean squared speed in those bands, by Boltzmann's weights. Their kT is set to two fifths of the phonons' energy, so that a parabolic band's current would be carried at that energy.", "For the coupling and the range of masses, a band is taken as a parabola in each direction, which understates α and the polaron's mass where it flattens further out. Where it doesn't reach the phonons' energy, the parabola is fitted where it comes nearest to that, and is rough. In the coupling, a split-off band counts by its Boltzmann factor at 300 K, or is left out if it's over 0.04 eV away and flat in some direction. A polaron's mass is the conductivity mass times the factor that Feynman's whole solution gives for the ellipsoid that best fits its band."]}, "run_times": {"this_property": ["r²SCAN DFPT Γ-point phonons, permittivity and Born charges with their ground state (8 atoms, 80 k-points, further k-points of its own for the field's response): 39 s on 4 vCPUs (Intel Xeon Platinum 8375C).", "r²SCAN single point with band energies, 2 runs (8 atoms, 80 k-points, bands at 56 k-points): 8 s each on 4 vCPUs (AMD EPYC).", "Together these used 3.7 vCPU-minutes."]}}